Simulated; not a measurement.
{"formula": "NbCoZn", "space_group": "P-62m", "property": "Bader charges", "method": {"name": "r²SCAN, with Bader's analysis of the density", "program": "our DFT code", "known_error": "In our tests on over 100 crystals, our DFT code's and VASP's mean charges of an element differed by 0.01 e in the median, and by about 0.3 e at most, in perchlorates, where our DFT code's match a calculation with all the electrons."}, "notes": ["Sites are numbered by element in the order of the structure's list, and are given only where an element's atoms differ by 0.05 e or more.", "A Bader charge is not an oxidation state: in a salt it's usually smaller, and in an alloy it also counts how the atoms share the space.", "Our own script averages the atoms' charges, and gives any maximum of the density on a bond between two like atoms of a non-metal or metalloid to those atoms.", "Electrons between the atoms, as in an electride, count as an atom's unless the density has a maximum there.", "The remaining notes are on the crystal's structure and ground state.", "r²SCAN puts the magnetic metals Cr, Fe and Co too low in energy beside many of their compounds, so one that has been made can seem unstable, most of all where that element is among its competing phases.", "r²SCAN can give a metal moments that are too large, or that the real one lacks, and can choose the wrong order."], "caution": "The crystal's structure or ground state is in some doubt; see the notes after the results.", "structure": {"cell": {"a": 6.891, "c": 3.041}, "sites": [["Nb", "3f", 0.3865, 0, 0], ["Co", "1a", 0, 0, 0], ["Co", "2d", "1/3", "2/3", 0.5], ["Zn", "3g", 0.7241, 0, 0.5]], "relaxed_in": "r²SCAN", "starting_structure": "a calculated one from the Alexandria database"}, "values": {"mean_charges_e": {"Nb": 1.04, "Co": -0.82, "Zn": -0.22}, "charges_of_unlike_sites_e": {"Co1": -0.59, "Co2": -0.94}, "mean_basin_volumes_Å3": {"Nb": 14.3, "Co": 14.2, "Zn": 13.2}}, "ground_state": {"method": "r²SCAN", "program": "our DFT code", "energy_above_hull_meV_per_atom": 106, "magnetic_order": "ferrimagnetic", "kind_of_order_is_decided_in_this_method": false}, "notes_on_the_results": {"notes": ["The remaining notes are on the crystal's structure and ground state.", "The magnetic order is undecided, since most of the net moment is that of Co spins, alone or in chains or layers, on which the other spins' couplings largely cancel, and no order was obtained that differs only in that these alternate."]}, "run_times": {"this_property": ["Our DFT code, r²SCAN single point with Bader charges (9 atoms, 816 k-points, spin-polarised): 68 s on 16 vCPUs (AMD EPYC)."]}}